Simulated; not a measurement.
{"formula": "ZnCrP2O7", "space_group": "P-1", "property": "orbital make-up of the electronic states", "method": {"name": "r²SCAN+U (U = 1 eV on Cr), with Löwdin's projections of the states", "program": "our DFT code", "known_error": "In our tests on eleven compounds of Cr to Ni, VASP's U, which acts on other orbitals than our DFT code's, gave the d states 1 to 9 points more of the valence edge, in one made the lowest empty state another band's, and moved the d states' centre up by up to 0.4 eV and the anion's p down by up to 0.6 in the five where those were compared, while another choice of orbitals often changes a share by 10 to 60% of itself."}, "notes": ["Our DFT code projects the states on free atoms' orbitals, made orthogonal by Löwdin's method, and our own script averages over energy, so counts and shares are approximate.", "A shell's centre is the mean energy of the middle 80% of its filled states, over all its element's atoms, and its marks are the means around their 10% and 90% points. Its count includes its share of the bonds, so a formally empty shell has one too.", "What a shell has below the lowest energy that is counted, as in the 2s bands of N, O and F, is left out, so its count can be short.", "In our tests against measurement (in arXiv:1505.05245 and arXiv:2007.11150), r²SCAN put the d states of Zn and Cd 1.6 to 3.2 eV too high.", "Energies are from the valence-band top, and states are counted down to −12 eV, or −17 for Zn 3d. A shell may have gaps between its marks, so its centre is a mean and needn't be a level. Weight in a distant band can pull a mark far out, and the centre too.", "The U lowers the filled states of the shell that it acts on and raises the empty ones, so these figures depend on its size.", "The shares of the highest filled and the lowest empty state are means over any states that are degenerate with them. Those within 0.3 eV can differ, since a flatter band nearby can outweigh that state.", "The remaining notes are on the crystal's structure and ground state.", "In our tests on oxides, the gap in r²SCAN with a U missed measured ones by 0.5 eV on average, and was about as often too wide as too narrow.", "r²SCAN+U can choose the wrong magnetic order, or give one to a crystal that really has none."], "caution": "Some of these results are doubtful; see the notes after them.", "values": {"filled_shells": {"Zn 3d": {"electrons_per_atom": 10.0, "centre_eV": -6.59, "lower_mark_eV": -7.9, "upper_mark_eV": -4.7}, "Cr 3d": {"electrons_per_atom": 4.4, "centre_eV": -1.36, "lower_mark_eV": -5.9, "upper_mark_eV": 0.0}, "P 3p": {"electrons_per_atom": 1.0, "centre_eV": -7.56, "lower_mark_eV": -9.4, "upper_mark_eV": -4.5}, "O 2p": {"electrons_per_atom": 4.9, "centre_eV": -5.44, "lower_mark_eV": -8.8, "upper_mark_eV": -3.1}}, "shares_within_0.3_eV_of_the_valence_band_top_percent": {"Cr 3d": 80, "O 2p": 10, "P 3p": 1, "the rest": 9}, "shares_within_0.3_eV_of_the_conduction_band_bottom_percent": {"Cr 3d": 7, "O 2p": 4, "P 3p": 3, "the rest": 87}, "shares_of_the_highest_filled_state_percent": {"Cr 3d": 79, "O 2p": 11, "P 3p": 1, "the rest": 9}, "shares_of_the_lowest_empty_state_percent": {"Cr 3d": 4, "P 3p": 3, "O 2p": 1, "the rest": 92}}, "structure": {"cell": {"a": 6.24, "b": 6.359, "c": 7.136, "alpha": 69.93, "beta": 75.1, "gamma": 81.16}, "sites": [["Zn", "2i", 0.0681, 0.212, 0.3058], ["Cr", "2i", 0.3265, 0.407, 0.7256], ["P", "2i", 0.1656, 0.7106, 0.2649], ["P", "2i", 0.3921, 0.8626, 0.8202], ["O", "2i", 0.0054, 0.5619, 0.2468], ["O", "2i", 0.048, 0.87, 0.3847], ["O", "2i", 0.2528, 0.718, 0.7684], ["O", "2i", 0.257, 0.8761, 0.0446], ["O", "2i", 0.3494, 0.562, 0.3565], ["O", "2i", 0.385, 0.1032, 0.6879], ["O", "2i", 0.3789, 0.2458, 0.1533]], "relaxed_in": "r²SCAN+U (U = 1 eV on Cr)", "starting_structure": "a calculated one from the Materials Project"}, "ground_state": {"method": "r²SCAN+U", "program": "our DFT code", "energy_above_hull_meV_per_atom": 40, "magnetic_order": "antiferromagnetic"}, "notes_on_the_results": {"notes": ["The rest of the states lies in shells that aren't named, such as most elements' outer s, or in no orbital, as between the atoms. At the conduction-band bottom it is so large that the named shells are a poor description. Most metals' empty p shells aren't projected on, so their neighbours' counts and shares take in part of that weight.", "The remaining notes are on the crystal's structure and ground state.", "Another structure of this formula, one from the Materials Project in space group P-1 too but with its atoms arranged differently, lies 12 meV per atom below the crystal.", "The electrons with a U may settle in several states, and this is the lowest that a search found in this cell."]}, "run_times": {"this_property": ["Our DFT code, r²SCAN+U single point with density of states (22 atoms, 80 k-points, 810-point k-mesh for the density of states, spin-polarised): 3.1 min on 16 vCPUs (AMD EPYC)."]}}